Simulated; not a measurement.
{"formula": "C5H9DyN2O8", "space_group": "C222_1", "property": "effective masses", "method": {"name": "r²SCAN+rVV10 without spin–orbit coupling or phonons, as the bare bands' conductivity masses, averaged over each edge's carriers at 300 K", "program": "Our DFT code and BoltzTraP2 26.3.1"}, "notes": ["A carrier's mass is the harmonic mean over directions.", "The distance to the next band is the least at one k-point, among the states within 0.1 eV of the edge.", "Real 4f levels, which are left out, can lie within the gap, and then take the place of a band edge.", "Values are capped at 50 mₑ. A heavier mass is only rough, and the interpolation's noise can make it far too light.", "Coordinates of k are in the reciprocal axes of the conventional cell.", "The remaining notes are on the crystal's structure and ground state.", "Dy is calculated as trivalent, with its 4f electrons held in the core, so their moment and levels are left out. Its PAW file is pslibrary's, regenerated with an added f projector that was set by agreement with VASP.", "The gap in r²SCAN+rVV10 is usually too narrow, but the 4f levels that are left out, above all Pr's and Tb's, can really lie inside a wide gap, and make the real one narrower still."], "caution": "Some of these results are doubtful; see the notes after them.", "values": {"electron_mass_mₑ": 6.5, "electron_masses_by_direction_mₑ": {"along c": 3.0, "along a": 7.6, "along b": "over 50"}, "electron_density_of_states_mass_mₑ": 9.0, "effective_density_of_conduction_states_at_300_K_per_cm3": 6.8e+20, "conduction_bottom_at": "zone-boundary point k = (0.5, 0.5, 0)", "distance_to_the_next_conduction_band_eV": 0.01, "hole_mass_mₑ": 6.3, "hole_masses_by_direction_mₑ": {"along c": 2.7, "along b": 16, "along a": 22}, "hole_density_of_states_mass_mₑ": 6.9, "effective_density_of_valence_states_at_300_K_per_cm3": 4.5e+20, "valence_top_at": "Γ", "distance_to_the_next_valence_band_eV": 0.01}, "structure": {"cell": {"a": 6.61, "b": 18.393, "c": 8.362}, "sites": [["N", "8c", 0.1403, 0.0603, 0.3335], ["H", "4a", 0.2559, 0, 0], ["H", "4b", 0, 0.1525, 0.25], ["H", "4b", 0, 0.813, 0.25], ["H", "8c", 0.1588, 0.0052, 0.3276], ["H", "8c", 0.1953, 0.2099, 0.0505], ["H", "8c", 0.2373, 0.0911, 0.3999], ["Dy", "4b", 0, 0.3568, 0.25], ["C", "4a", 0.4229, 0, 0], ["C", "4b", 0, 0.0933, 0.25], ["C", "4b", 0, 0.8728, 0.25], ["C", "8c", 0.2295, 0.2564, 0.9712], ["O", "8c", 0.0137, 0.4494, 0.0699], ["O", "8c", 0.1654, 0.0953, 0.7738], ["O", "8c", 0.1745, 0.3183, 0.0166], ["O", "8c", 0.1789, 0.256, 0.3426]], "relaxed_in": "r²SCAN+rVV10", "starting_structure": "a measured one from the Crystallography Open Database"}, "ground_state": {"method": "r²SCAN+rVV10", "program": "our DFT code", "energy_above_hull_meV_per_atom": 125, "magnetic_order_without_4f_moments": "none"}, "notes_on_the_results": {"notes": ["Electrons, whose edge lies at the zone-boundary point k = (0.5, 0.5, 0): 3.03 mₑ along c, 7.59 along a and 270 along b, with a harmonic mean of 6.45. Their density-of-states mass, with all bands and valleys, is 8.99 mₑ. At the edge's own wavevector, the next band lies 0.03 eV higher. Among the states within 0.1 eV of the edge, that vertical distance falls to about 0.01 eV."], "on_the_method": {"known_error": "We have no test on bands as narrow as its electrons' and holes', whose masses depend strongly on the functional, and whose real carriers often hop as small polarons."}}, "run_times": {"this_property": ["Our DFT code, r²SCAN+rVV10 single point with band energies, 6 runs (50 atoms, 24 k-points): from 11 s (bands at 1 k-point) to 1.7 min (bands at 320 k-points) on 16 vCPUs (AMD EPYC), summing to 4.9 min.", "BoltzTraP2, band interpolation and Boltzmann transport (50 atoms, 16 bands, 172 irreducible k-points): 7 s on 4 vCPUs (AMD EPYC).", "Together these used 78 vCPU-minutes."]}}